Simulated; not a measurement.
{"formula": "Fe2Rh6Pt", "space_group": "C2/m", "property": "Bader charges", "method": {"name": "r²SCAN, with Bader's analysis of the density", "program": "our DFT code", "known_error": "In our tests on over 100 crystals, our DFT code's and VASP's mean charges of an element differed by 0.01 e in the median, and by about 0.3 e at most, in perchlorates, where our DFT code's match a calculation with all the electrons."}, "notes": ["A Bader charge is not an oxidation state: in a salt it's usually smaller, and in an alloy it also counts how the atoms share the space.", "Our own script averages the atoms' charges, and gives any maximum of the density on a bond between two like atoms of a non-metal or metalloid to those atoms.", "Electrons between the atoms, as in an electride, count as an atom's unless the density has a maximum there.", "The values leave out spin–orbit coupling.", "The remaining notes are on the crystal's structure and ground state.", "r²SCAN puts the magnetic metals Cr, Fe and Co too low in energy beside many of their compounds, so one that has been made can seem unstable, most of all where that element is among its competing phases.", "r²SCAN can give a metal moments that are too large, or that the real one lacks, and can choose the wrong order."], "values": {"mean_charges_e": {"Fe": 0.78, "Rh": -0.17, "Pt": -0.54}, "mean_basin_volumes_Å3": {"Fe": 9.9, "Rh": 14.4, "Pt": 16.6}}, "structure": {"cell": {"a": 8.44, "b": 3.805, "c": 8.046, "beta": 107.94}, "sites": [["Fe", "4i", 0.3324, 0, 0.7758], ["Rh", "4i", -0.0001, 0, 0.667], ["Rh", "4i", 0.3326, 0, 0.446], ["Rh", "4i", 0.3342, 0, 0.1146], ["Pt", "2a", 0, 0, 0]], "relaxed_in": "r²SCAN", "starting_structure": "a calculated one from the Alexandria database"}, "ground_state": {"method": "r²SCAN", "program": "our DFT code", "energy_above_hull_meV_per_atom": 45, "magnetic_order": "antiferromagnetic"}, "run_times": {"this_property": ["Our DFT code, r²SCAN single point with Bader charges (9 atoms, 768 k-points, spin-polarised): 2.0 min on 16 vCPUs (AMD EPYC)."]}}